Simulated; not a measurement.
{"formula": "TaRhAuZn", "space_group": "P4mm", "property": "Bader charges", "method": {"name": "r²SCAN, with Bader's analysis of the density", "program": "our DFT code", "known_error": "In our tests on over 100 crystals, our DFT code's and VASP's mean charges of an element differed by 0.01 e in the median, and by about 0.3 e at most, in perchlorates, where our DFT code's match a calculation with all the electrons."}, "notes": ["A Bader charge is not an oxidation state: in a salt it's usually smaller, and in an alloy it also counts how the atoms share the space.", "Our own script averages the atoms' charges, and gives any maximum of the density on a bond between two like atoms of a non-metal or metalloid to those atoms.", "Electrons between the atoms, as in an electride, count as an atom's unless the density has a maximum there.", "The values leave out spin–orbit coupling."], "structure": {"cell": {"a": 2.917, "c": 7.256}, "sites": [["Ta", "1a", 0, 0, 0], ["Rh", "1b", 0.5, 0.5, 0.2455], ["Au", "1b", 0.5, 0.5, 0.7148], ["Zn", "1a", 0, 0, 0.4638]], "relaxed_in": "r²SCAN", "starting_structure": "a calculated one from the Alexandria database"}, "values": {"mean_charges_e": {"Ta": 1.19, "Rh": -0.85, "Au": -0.79, "Zn": 0.45}, "mean_basin_volumes_Å3": {"Ta": 14.0, "Rh": 16.9, "Au": 19.7, "Zn": 11.2}}, "ground_state": {"method": "r²SCAN", "program": "our DFT code", "energy_above_hull_meV_per_atom": 61, "magnetic_order": "none"}, "run_times": {"this_property": ["Our DFT code, r²SCAN single point with Bader charges (4 atoms, 3,468 k-points): 36 s on 4 vCPUs (AMD EPYC)."]}}